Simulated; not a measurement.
{"fragment": "Ti(N(CH3)2)3Cp", "formula": "TiC11H23N3", "covered_by": "I*, 8 in the cell, or 4.4 a nm²", "abbreviations": {"Cp": "cyclopentadienyl, C5H5"}, "face": "C54-TiSi₂(111)", "about": "Part of a network of reactions for the thermal atomic layer deposition of TiSi2 on itself. The slab was cut from the crystal at rev-vdW-DF2's lattice (a = 4.805, b = 8.267, c = 8.541 Å), and is 6.9 Å thick, with its lowest 42% of atoms held and Si outermost. In rev-vdW-DF2 it had the lowest surface energy of 26 endings of 9 low-index faces that aren't polar, each in its smallest cell, at chemical potentials midway between those of the film's equilibria with its two neighbouring solids. In rev-vdW-DF2's tests of this slab with Cl, CO and an adatom, a finer k-mesh than the energies' moved an energy of adsorption by up to 0.01 eV (1.1%), a wider cell (where the site was the same) by 0.006 eV (0.5%), and more held layers by 0.04 eV (3.5%), where the percentages are of those energies' mean size. The film is taken to be this form of the crystal, though it may grow in another, or be amorphous.", "method": "Plane-wave PAW DFT in our DFT code. rev-vdW-DF2 made the structures and vibrations, from starts that learned potentials proposed, and r²SCAN+rVV10, optB88-vdW and RPBE are single points on those structures. optB88-vdW is close kin to rev-vdW-DF2, so their agreement shows little. RPBE has no dispersion, so it binds large fragments too weakly, to the slab and to each other. A star marks what is adsorbed. Energies are electronic, with no zero-point energy unless they say so. PET-MAD ran with D3 dispersion. The slab is Ti32Si64, with its lowest 40 atoms held, in a cell of 1.82 nm² by 30 Å, with a dipole correction. Its k-mesh is 2×2 shifted for structures and 2×2 shifted for energies, which are extrapolated from a Gaussian smearing of 0.2 eV. Each energy had a search for lower electronic states. rev-vdW-DF2's also tested for a magnet, and the other methods have spin only where it found one. In a bond or a structure the slab's atoms are marked (s) and the layer's (l), and z is from the slab's highest atom under the layer alone. Atoms count as bonded within 1.22 times the sum of their covalent radii plus 0.1 Å, and hollows of different stacking aren't told apart. Wavenumbers are with the slab held still, so by the reduced mass the stretch of a bond to one of its atoms is too low, by up to about half where that atom is much the lighter. The layer is held still too, so the stretch of a heavy atom's bond to one of its light atoms can be several times too low. The layer's copies are spectators, and whatever the equation names is added to them. Every structure has that same count, which stay whole on the slab but are arranged anew, and its energy is taken against the layer alone, as its own search arranged it, which needn't be the lowest way. What is added can squeeze the spectators into the rest of a small cell, which can cost more than on a wide face at this coverage. Only a metal atom that is added, bare or in a complex, may bond to spectators, and not if one of its ligands is their like. Any other bond to one counts as another species, and so as another step. Whether such a layer would form, or last at a process's temperature, isn't tested here.", "the_layer_alone_in_rev-vdW-DF2": {"copies_by_their_bonds": {"I to 1 Si and 1 Ti": 8}}, "known_errors": ["Against 9 binding energies of H, O and small molecules on Ru, Rh and Ir, derived from measurements, the mean absolute error was 0.33 eV (29% of the mean size) in rev-vdW-DF2, 0.49 (43%) in r²SCAN+rVV10, 0.33 (29%) in optB88-vdW and 0.29 (25%) in RPBE. In rev-vdW-DF2, all of them were too strong. RPBE's error is mostly that of NH₃ and two alkanes, which it binds too weakly or not at all. In rev-vdW-DF2, 7 differences between them of over 0.2 eV (0.61 on average) were 25% off, and 100% had the right sign. So rev-vdW-DF2 missed our pass mark (0.2 eV and 25%, with differences under 50% off and 85% right in sign). Trends between faces are barely tested. No measured case had a halogen, a precursor or a large ligand, or was on Mo or a compound.", "In all 26 whole reactions that were checked against tabulated enthalpies (of metal halides, carbonyls and RuO₄), all four methods put the way from the gaseous precursor to the film too far uphill, by a mean 1.6 to 1.9 eV a molecule (47% to 57% of the mean size). Their spread doesn't show this error, and how it's shared among the steps is unknown.", "That check is of clean faces. Among spectators only two values were checked, water's binding among O on Ru and CO's barrier to burning among O on Rh (with 0.44 of a layer, against the measured 0.5), and the mean absolute error was 0.18 eV (20% of the mean size) in rev-vdW-DF2, 0.33 (37%) in r²SCAN+rVV10, 0.18 (21%) in optB88-vdW and 0.27 (30%) in RPBE. These are too few for a pass.", "A lower arrangement may exist. A fragment that is no step's reactant has seldom had such a start.", "Of 161 random states and tops on covered faces, a search twice as long from another seed found one lower by over 0.1 eV for 29 (18%), by 1.12 eV at most, and only a higher one for 25. It found one for 1 of the 2 that had none.", "In 14 random cases with no spin in the narrower cells, VASP's r²SCAN+rVV10 gave the saddles' heights over their two ends within 0.008 eV of this program's on average (1.0% of their mean size), and 0.04 eV at worst."], "search": "The learned potential PET-MAD relaxed 56 starts, and then 32 changes to the lowest. The starts brought the free molecule down onto the layer or into a hole in it, or took its poses from the clean face, so a lower form may lie behind a barrier. Another learned potential relaxed the lowest again. DFT relaxed 4 of the proposed structures.", "reaction": "Ti(N(CH3)2)3Cp(g) → Ti(N(CH3)2)3(Cp)*", "its_energy_eV": {"covered": {"rev-vdW-DF2": -0.58, "r²SCAN+rVV10": -0.6, "optB88-vdW": -0.81, "signs": "differ, but only by RPBE's"}, "clean": {"rev-vdW-DF2": -1.24, "r²SCAN+rVV10": -1.36, "optB88-vdW": -1.38, "RPBE": 0.48}}, "rise_from_the_clean_face_eV": {"rev-vdW-DF2": 0.66, "r²SCAN+rVV10": 0.76, "optB88-vdW": 0.56, "signs": "agree"}, "in_rev-vdW-DF2": {"bonded": "it lies clear of the slab", "bonded_on_the_clean_face": "N to 1 Si", "bonds_to_the_slab_Å": "none, and the nearest contact is 3.36 Å", "own_bonds_Å": {"Ti1–N6": 1.94, "C2–N6": 1.45, "N6–C7": 1.45, "Ti1–N15": 1.93, "C11–N15": 1.45, "N15–C16": 1.45, "Ti1–N24": 1.94, "C20–N24": 1.45, "N24–C25": 1.46, "Ti1–C29": 2.44, "Ti1–C31": 2.44, "C29–C31": 1.42, "Ti1–C33": 2.45, "C31–C33": 1.42, "Ti1–C35": 2.46, "C33–C35": 1.42, "Ti1–C37": 2.46, "C29–C37": 1.42, "C35–C37": 1.42}, "bader_charge_e": 0.01, "bader_charges_e": {"Ti1": 1.9, "C2": 0.35, "N6": -1.1, "C7": 0.33, "C11": 0.34, "N15": -1.09, "C16": 0.35, "C20": 0.34, "N24": -1.09, "C25": 0.33, "C29": -0.15, "C31": -0.15, "C33": -0.14, "C35": -0.15, "C37": -0.13}, "work_function_eV": {"the_layer_alone": 4.77, "with_it": 4.49}, "wavenumbers_cm-1": "24 28 38 42 46 53 62 64 71 90 100 107 132 138 144 189 196 198 201 211 218 226 240 244 253 260 279 328 338 344 367 376 391 544 548 552 601 607 770 779 791 832 832 879 885 942 945 960 1004 1011 1028 1033 1035 1048 1054 1055 1057 1058 1102 1105 1106 1126 1127 1138 1142 1217 1218 1222 1246 1355 1358 1377 1378 1379 1400 1402 1405 1415 1422 1424 1426 1428 1430 1431 1434 1436 1439 1441 1448 1450 1454 2837 2842 2845 2846 2848 2851 2869 2875 2875 2876 2882 2883 2996 2997 3034 3034 3038 3042 3119 3120 3131 3138 3150", "to_the_nearest_spectators_Å": ["H34–I(l) 3.07", "H10–I(l) 3.15", "H8–I(l) 3.29"], "structure_Å": "Ti1 0.00 0.00 5.71; C2 1.97 2.15 6.58; H3 3.04 1.97 6.80; H4 1.89 3.21 6.25; H5 1.41 2.03 7.51; N6 1.49 1.24 5.56; C7 2.28 1.36 4.36; H8 3.35 1.16 4.57; H9 1.96 0.64 3.59; H10 2.22 2.38 3.92; C11 -1.17 1.38 8.07; H12 -2.19 1.11 8.43; H13 -1.27 2.15 7.29; H14 -0.64 1.85 8.92; N15 -0.44 0.23 7.58; C16 -0.23 -0.74 8.64; H17 -1.19 -1.10 9.05; H18 0.34 -0.28 9.48; H19 0.34 -1.60 8.26; C20 0.34 -3.04 5.55; H21 -0.75 -3.00 5.43; H22 0.76 -3.54 4.66; H23 0.55 -3.68 6.42; N24 0.91 -1.71 5.74; C25 2.34 -1.83 5.95; H26 2.80 -0.85 6.10; H27 2.84 -2.33 5.09; H28 2.55 -2.45 6.85; C29 -1.53 1.34 4.36; H30 -1.43 2.43 4.40; C31 -0.84 0.48 3.47; H32 -0.13 0.78 2.70; C33 -1.23 -0.85 3.77; H34 -0.84 -1.75 3.29; C35 -2.15 -0.81 4.84; H36 -2.63 -1.66 5.32; C37 -2.34 0.55 5.20; H38 -2.98 0.91 6.00; I(l) 1.88 -1.93 1.88; I(l) 0.26 3.99 2.05; I(l) 5.36 0.55 2.03"}, "notes": ["Ti(N(CH3)2)3(Cp)* is bound differently on the clean face (N to 1 Si), so the two faces' values are of unlike states."], "run_times": ["a search for a fragment's layers with the learned potential PET-MAD (116 atoms): 2,469 s on 16 vCPUs (AMD EPYC).", "anneals by molecular dynamics, and relaxations with a learned potential, and not DFT (104 atoms): 116 s on one shared H100.", "relaxations with a learned potential, and not DFT, 2 runs (104 to 142 atoms): 1 s each on one shared H100.", "rev-vdW-DF2 relaxation of a slab in our DFT code, 8 runs (104 to 142 atoms): 99 to 1,820 s each on 16 vCPUs (AMD EPYC, Intel Xeon).", "rev-vdW-DF2 single point on a slab in our DFT code, with a search for lower electronic states, 5 runs (104 to 142 atoms): 50 to 492 s each on 16 vCPUs (AMD EPYC, Intel Xeon).", "a search for a fragment's poses with the learned potential PET-MAD (134 atoms): 1,696 s on 16 vCPUs (AMD EPYC).", "a search for a fragment's poses among spectators with the learned potential PET-MAD (142 atoms): 618 s on 16 vCPUs (AMD EPYC).", "r²SCAN+rVV10 single point on a slab in our DFT code, with a search for lower electronic states, 2 runs (104 to 142 atoms): 124 to 233 s each on 16 vCPUs (AMD EPYC, Intel Xeon).", "optB88-vdW single point on a slab in our DFT code, with a search for lower electronic states, 2 runs (104 to 142 atoms): 45 to 192 s each on 16 vCPUs (AMD EPYC, Intel Xeon).", "RPBE single point on a slab in our DFT code, with a search for lower electronic states, 2 runs (104 to 142 atoms): 74 to 82 s each on 16 vCPUs (AMD EPYC, Intel Xeon).", "rev-vdW-DF2 force constants of an adsorbate by finite differences in our DFT code, 7 runs (142 atoms): 861 to 1,632 s each on 16 vCPUs (AMD EPYC, Intel Xeon)."]}